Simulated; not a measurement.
{"formula": "EuTiF6", "space_group": "Fm-3m", "property": "refractive index and optical absorption", "method": {"name": "r²SCAN by independent particles, moved to HSE06's gap, without excitons, local fields, phonons or spin–orbit coupling", "program": "dft", "known_error": "We have no test on magnets, and in our tests on 54 other crystals with direct gaps over 1.2 eV, it missed the refractive index measured below the gap by 3% on average."}, "notes": ["The onsets share the error of HSE06's gap. In our tests on three rock-salt chalcogenides of divalent europium, HSE06's gap was 1 to 1.5 eV narrower than the measured one, and we have no test on its other compounds.", "The remaining notes are on the crystal's structure and ground state.", "r²SCAN can make the volume of a compound of divalent Eu 5% too small.", "r²SCAN puts europium's filled 4f states too high, so the real gap may be much wider than r²SCAN's.", "r²SCAN can choose the wrong magnetic order, or give one to a crystal that really has none."], "caution": "Some of these results are doubtful; see the notes after them.", "structure": {"cell": {"a": 8.5}, "sites": [["Eu", "4a", 0, 0, 0], ["Ti", "4b", 0.5, 0.5, 0.5], ["F", "24e", 0.2772, 0, 0]], "relaxed_in": "r²SCAN", "starting_structure": "a calculated one, made by putting other elements into a structure from the Materials Project or the Crystallography Open Database and relaxing it with the learned potential PET-OMat"}, "values": {"refractive_index_at_long_wavelengths": 2.63, "electronic_permittivity": 6.93, "refractive_index_at_589_nm": 0.97, "abbe_number": null, "onset_of_direct_absorption_at_1_per_μm_eV": 0.82, "onset_above_band_gap_eV": 0.0, "onset_of_direct_absorption_at_10_per_μm_eV": 0.83, "direct_absorption_at_589_nm_per_μm": 0, "efficiency_of_an_ideal_solar_cell_0.5_μm_thick_by_direct_absorption_percent": 6.8}, "ground_state": {"method": "r²SCAN", "program": "dft", "energy_above_hull_meV_per_atom": 6, "magnetic_order": "ferromagnetic"}, "notes_on_the_results": {"notes": ["Every transition is moved up by 0.64 eV, which makes the least direct gap 0.82 eV, as in HSE06. That is also its band gap.", "The transition across r²SCAN's least direct gap, at Γ, is weak: its Kane energy 2|p|²/m is 0.02 eV, as a mean over polarisations. Several states lie at each end, and the Kane energy is summed over those at one end. No transition at that point up to 3.0 eV higher has a mean Kane energy of 1 eV. But absorption is strong just above that gap, so the transition across the least direct gap doesn't describe the edge.", "Up to 8 eV, the mean ε₂, smoothed by 0.1 eV, has peaks of 20 at 1.0 eV, 0.89 at 3.5 eV, 0.62 at 5.3 eV and 3.2 at 7.3 eV.", "The index rises by 0.5423 from 656 to 486 nm, for an Abbe number of 0.0, which doesn't count, since the crystal absorbs at or near those wavelengths.", "Sunlight (AM1.5G) offers 53.3 mA/cm² above the band gap of 0.82 eV, of which a film 500 nm thick on a mirror, with no reflection at its front, absorbs 14.8. With only the radiative loss of a perfect absorber with that gap, a film's efficiency would be 6.8%. That is as uncertain as the absorption near the edge.", "At photon energies where a polarisation has a negative ε₁ and an ε₂ under 0.05, it reflects light and hardly absorbs it, so its k counts as zero in the absorption, the onsets and the efficiency. That holds for a uniform film, and for these smeared lines, which have no far tails. Lines with tails could absorb much of that light, and so could a film of very fine grains, unless all three ε₁ are negative. Counting that k would raise the efficiency from 6.8 to 15.8%. Part of the solar current comes from photon energies at which a polarisation has a negative ε₁, and a flat face would reflect over 90% of its light. Leaving those k out would lower the efficiency from 6.8 to 5.1%.", "The shift exceeds the gap that it corrects, so the strength of the absorption near the edge is uncertain. Where that absorption is strong, the index is uncertain too, even at long wavelengths. In a magnet one shift for all transitions is crude, and those within an ion's own shell, which colour many such crystals, are missing. r²SCAN misplaces the f levels of Eu, so the transitions from or to them are unreliable."]}, "run_times": {"this_property": ["HSE06 single point with band energies, 2 runs (8 atoms, 4×4×4 k-mesh, spin-polarised): 13 s (bands at 2 k-points) and 16 s (bands at 1 k-point) on 16 vCPUs.", "PBEsol+U single point (8 atoms, 16 k-points, spin-polarised): 6 s on 4 vCPUs (Intel Xeon).", "HSE06 single point (8 atoms, 4×4×4 k-mesh, spin-polarised): 8 s on 16 vCPUs (AMD EPYC).", "r²SCAN single point with independent-particle optics (8 atoms, 8×8×8 k-mesh, 87 bands, k·p interpolation between the k-points, spin-polarised): 52 s on 4 vCPUs (Intel Xeon).", "r²SCAN single point with independent-particle optics (8 atoms, 8×8×8 k-mesh, 1 k-point for the optics, 28 empty bands, spin-polarised): 88 s on 4 vCPUs (Intel Xeon).", "Together these used 20 vCPU-minutes."]}}